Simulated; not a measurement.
{"formula": "Sc2ZrCu3", "space_group": "Cmmm", "property": "electric field gradients and quadrupole couplings", "method": {"name": "r²SCAN", "program": "dft", "known_error": "In our tests on 74 crystals, none a known magnet or with a U, 83 quadrupole couplings lay typically 10% from the measured ones, but small ones can be far off, and in four salts with nearly degenerate d orbitals Fe's Mössbauer splittings were mostly 1.6 to 3 times too large."}, "notes": ["The gradients are for atoms at rest. Vzz is the tensor's principal value of largest size. A coupling is the size of eQVzz/h, for the isotope's tabulated quadrupole moment Q (Stone, IAEA, INDC(NDS)-0833, 2021). A site's number counts its element's sites in the structure's order.", "The gradients are those of the magnetic state, whose order, uneven filling of the orbitals or slight distortion can give a site a gradient or an asymmetry that the structure's symmetry forbids. Where it makes a site's atoms differ, the largest is given. An NQR line leaves out the hyperfine field of that order, which would split it."], "caution": "Some of these results are doubtful; see the notes after them.", "structure": {"cell": {"a": 4.618, "b": 13.814, "c": 3.216}, "sites": [["Sc", "4i", 0, 0.3323, 0], ["Zr", "2a", 0, 0, 0], ["Cu", "2c", 0.5, 0, 0.5], ["Cu", "4j", 0, 0.1666, 0.5]], "relaxed_in": "r²SCAN", "starting_structure": "a calculated one from the Alexandria database"}, "values": {"sites": {"Sc": {"Vzz_1e21_V_per_m2": 0.63, "asymmetry": 0.48, "isotope": "45Sc", "quadrupole_coupling_size_MHz": 3.35, "highest_NQR_line_MHz": 0.701}, "Zr": {"Vzz_1e21_V_per_m2": -3.71, "asymmetry": 0.18, "isotope": "91Zr", "quadrupole_coupling_size_MHz": 15.8, "highest_NQR_line_MHz": 4.71}, "Cu1": {"Vzz_1e21_V_per_m2": 0.91, "asymmetry": 0.28, "Vzz_axis": "along b", "isotope": "63Cu", "quadrupole_coupling_size_MHz": 4.85, "highest_NQR_line_MHz": 2.46}, "Cu2": {"Vzz_1e21_V_per_m2": -0.3, "asymmetry": 0.82, "Vzz_axis": "along c", "isotope": "63Cu", "quadrupole_coupling_size_MHz": 1.57, "highest_NQR_line_MHz": 0.868}}}, "ground_state": {"method": "r²SCAN", "program": "dft", "energy_above_hull_meV_per_atom": 31, "magnetic_order": "antiferromagnetic"}, "notes_on_the_results": {"notes": ["At Cu2, a coarser mesh of k-points changes the gradient by 25%.", "By Löwdin's projections, Cu1's d orbitals hold 9.67 electrons, and dxy + dx²−y² − (dxz + dyz)/2 − dz² is −0.01, with z along the axis of Vzz; Cu2's d orbitals hold 9.67 electrons, and dxy + dx²−y² − (dxz + dyz)/2 − dz² is −0.01, with z along the axis of Vzz. These counts move charge from anions to cations, so they compare only between sites with like neighbours, and to about 0.03 electron. A positive imbalance makes Vzz more positive, but uneven p orbitals, which aren't counted, often outweigh it.", "At Sc and Zr, a coarser mesh of k-points may change the gradient by up to a quarter, or by 0.04 × 10²¹ V/m² where it is small.", "Where the asymmetry is near 1, Vzz's sign and axis say little.", "The remaining notes are on the crystal's structure and ground state.", "Another structure of this formula, one from Alexandria in space group P4/mmm, lies 7 meV per atom below the crystal.", "DFT often gives a metal weak moments that the real one lacks, so this one's may not be real."]}, "run_times": {"this_property": ["r²SCAN single point with electric field gradients, 2 runs (12 atoms, spin-polarised): 38 s (432 k-points) and 63 s (900 k-points) on 16 vCPUs (AMD EPYC).", "r²SCAN single point (12 atoms, 432 k-points, spin-polarised): 43 s on 16 vCPUs (AMD EPYC).", "Together these used 38 vCPU-minutes."]}}